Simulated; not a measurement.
{"material": "amorphous Hf₇₂Sr₂₈ oxynitride with 18% N", "nominal_atomic_percent": {"Hf": 27.93, "N": 11.02, "O": 50.19, "Sr": 10.86}, "how_its_cells_were_made": "The learned potential PET-MAD-S 1.6 cooled 6 melts of about 100 atoms (starting temperature 4500 K) at 99 K/ps, with its pressure corrected to DFT's, to 45% of their starting temperature, and then to 300 K in a few ps. VASP, in r²SCAN+rVV10 without spin, then relaxed each glass's atoms and volume at 0 K. Springs kept the hot anions from pairing. So fast a quench leaves more disorder than a real glass has, and the composition may really crystallise or unmix.", "cell": "Number 2 of 6. One cell's values scatter about the glass's.", "atoms_in_the_cell": {"Hf": 27, "N": 10, "O": 50, "Sr": 11}, "structure": {"method": "A learned potential's quench, last relaxed in r²SCAN+rVV10 by our DFT code.", "cubic_cell_side_angstrom": 11.245, "positions_angstrom": {"Hf": [[5.93, 0.44, 5.24], [0.55, 2.81, 5.46], [7.81, 8.47, 4.95], [10.52, 8.53, 7.48], [1.2, 4.61, 10.5], [9.35, 10.2, 10.66], [6.44, 5.58, 6.7], [7.08, 1.74, 11.2], [7.12, 10.84, 2.36], [4.55, 4.29, 9.9], [1.92, 9.37, 9.41], [4.27, 8.94, 3.46], [10.63, 1.77, 0.27], [6.22, 7.16, 0.43], [4.85, 5.91, 4.09], [0.13, 7.56, 11.21], [2.33, 1.76, 10.28], [9.22, 7.72, 2.17], [2.75, 10.45, 6.79], [4.03, 10.15, 0.44], [8.65, 6.66, 9.85], [0.86, 10.41, 1.46], [8.92, 5.16, 4.61], [2.29, 0.61, 4.02], [4.78, 0.64, 9.02], [3.24, 7.14, 1.11], [9.18, 4.6, 1.04]], "N": [[4.48, 5.54, 5.97], [9.38, 8.13, 11.17], [1.32, 0.96, 0.53], [3.17, 7.15, 3.13], [8.29, 9.35, 3.05], [5.01, 8.62, 1.36], [1.52, 2.42, 3.7], [6.79, 7.4, 9.86], [9.21, 7.05, 4.15], [2.42, 8.87, 0.18]], "O": [[2.7, 5.2, 9.31], [0.74, 7.84, 9.19], [6.35, 2.24, 5.96], [4.63, 5.97, 0.17], [0.44, 7.2, 6.48], [4.55, 4.27, 3.09], [7.56, 10.86, 0.28], [3.17, 8.83, 7.91], [1.72, 0.86, 6.0], [3.03, 10.69, 2.25], [7.1, 10.2, 5.93], [6.66, 1.13, 9.23], [0.17, 9.86, 10.66], [3.0, 9.73, 4.95], [9.6, 1.02, 9.99], [0.61, 2.74, 9.7], [10.83, 4.5, 4.87], [1.62, 6.08, 0.65], [10.88, 5.79, 10.09], [5.8, 4.6, 8.37], [4.19, 1.28, 4.42], [3.93, 2.52, 8.89], [5.81, 3.28, 11.07], [7.56, 0.84, 3.87], [6.79, 5.27, 4.62], [10.44, 6.1, 1.58], [2.84, 3.49, 0.0], [4.12, 0.9, 11.02], [6.14, 1.34, 1.65], [5.55, 10.49, 3.52], [10.15, 1.9, 6.27], [11.1, 3.71, 0.83], [9.69, 9.21, 5.79], [8.39, 4.7, 6.6], [7.77, 6.35, 1.41], [8.69, 2.53, 0.81], [1.56, 3.84, 6.74], [6.97, 7.45, 6.58], [2.44, 0.18, 8.87], [0.83, 9.93, 7.52], [8.45, 4.77, 10.42], [9.34, 7.03, 8.05], [4.63, 0.07, 7.04], [9.29, 9.83, 8.7], [8.73, 4.12, 2.95], [0.01, 8.5, 1.89], [10.18, 0.02, 1.26], [4.74, 10.01, 9.79], [5.77, 7.86, 4.16], [0.64, 10.66, 3.5]], "Sr": [[3.89, 2.34, 1.87], [9.72, 0.06, 4.52], [2.63, 6.5, 7.3], [3.89, 3.05, 6.33], [6.68, 9.23, 8.21], [0.55, 8.27, 4.35], [1.02, 4.76, 2.77], [11.1, 0.76, 8.13], [10.74, 5.17, 7.45], [6.66, 3.05, 3.45], [7.96, 2.55, 7.64]]}}, "density": {"method": "The volume that VASP's r²SCAN+rVV10 gave after the learned potential's quench.", "known_error": "It was 4% from the measured density (root mean square) in 45 oxide glasses and dense films.", "g_per_cm3": 7.85}, "thermal_conductivity": {"method": "Calculated by the harmonic theory of Allen and Feldman, in r²SCAN+rVV10 without spin, by our plane-wave PAW DFT code. That relaxed the cell's atoms again at its volume, to 0.003 eV/Å, and found its force constants by perturbation theory, at 500 eV and Γ. They were interpolated to 4×4×4 wavevectors, with the long-ranged forces of the Born charges. A mode's diffusivity sums its couplings to the others by the heat flux, and we gave that sum's delta function a Gaussian's standard deviation of 1 meV, which is four spacings of the lower half of the modes. The modes have Bose–Einstein statistics, and the structure is frozen at every temperature. Anharmonicity, the long free paths of sound waves, any electrons' heat and a film's interfaces are left out.", "known_error": "It usually reads low, and it failed its check on films. For about 55 bulk oxide glasses at room temperature, it gave a median 0.8 of the measured value, and 0.65 to 1.1 for eight in ten. About a quarter of those were measured as diffusivities, which we multiplied by our own heat capacities. For 19 oxide and nitride films the median was 0.8 too, but that range was 0.5 to 1.6, and it predicted the changes between one laboratory's films no better than assuming none. In–Zn and In–Ga–Zn oxides read 0.45 to 0.75, and no oxide of Hf or Zr could be checked. Other temperatures are nearly unchecked, and the cold values can be much lower still, as Si₃N₄'s was at 100 K.", "at_300_k_w_per_m_k": 0.676, "along_x_y_and_z_at_300_k_w_per_m_k": [0.645, 0.686, 0.698], "by_temperature_w_per_m_k": {"100 K": 0.388, "150 K": 0.499, "200 K": 0.579, "250 K": 0.636, "300 K": 0.676, "400 K": 0.727, "500 K": 0.754, "600 K": 0.771}}, "dielectric_response": {"method": "Perturbation theory in r²SCAN+rVV10 by our DFT code, on a shifted 2×2×2 mesh, with the ions' part from the harmonic modes at Γ. One soft mode can dominate that part in a cell.", "known_error": "These weren't themselves checked against measurements. In 356 oxide cells both constants were a median 2% above those of a method in VASP, whose static constant erred by about 25% against measured oxides. That one was 1.6 to 1.8 times too high for five of nine films with much La or Zr, and only 0.4 to 0.6 of the four highest measured constants, those of Nb₂O₅, SrTa₂O₆, LaLuO₃ and a bismuth borate.", "electronic_dielectric_constant": 4.23, "static_dielectric_constant": 18.4, "mean_born_charges_e": {"Hf": 4.54, "N": -2.88, "O": -2.45, "Sr": 2.61}}, "run_times": ["r²SCAN+rVV10 relaxation, perturbation theory with a field and Allen–Feldman sums in our DFT code (98 atoms): 954 s on 16 vCPUs (AMD EPYC)."]}